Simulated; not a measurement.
{"formula": "Ba3LaRu2O9", "space_group": "P6_3/mmc", "property": "surface energy and band edges", "of": {"face": "(1 0 -1 0)", "termination": "2 Ba (out of Ba2Ru2), with 2 O at 0.11 Å, 2 O at 0.91 Å, 2 Ru (out of Ba2Ru2) at 1.72 Å and 4 O at 2.52 Å beneath it as cut"}, "method": {"name": "r²SCAN on a slab, with HSE06 for the band edges that are marked so", "program": "dft"}, "notes": ["The cut isn't flat, but goes round some atoms.", "The slab is bare and stoichiometric. A learned potential (PET-OMat) chose its cut and starting positions, from which r²SCAN relaxed it, with its middle held.", "The remaining notes are on the crystal's structure and ground state.", "r²SCAN can choose the wrong magnetic order, or give one to a crystal that really has none."], "caution": "Some of these results are doubtful; see the notes after them.", "structure": {"cell": {"a": 5.959, "c": 15.134}, "sites": [["Ba", "2b", 0, 0, 0.25], ["Ba", "4f", "1/3", "2/3", 0.1121], ["La", "2a", 0, 0, 0], ["Ru", "4f", "1/3", "2/3", 0.6654], ["O", "6h", 0.5102, 0.0204, 0.25], ["O", "12k", 0.1777, 0.3554, 0.5965]], "relaxed_in": "r²SCAN", "starting_structure": "a calculated one from the Materials Project", "slab": {"atoms": 120, "thickness_A": 20.6, "surface_cell": {"a": 5.96, "b": 15.13, "gamma": 90.0}}}, "values": {"surface_energy_J_per_m2": null, "ionisation_energy_eV": null, "electron_affinity_eV": null}, "ground_state": {"method": "r²SCAN", "program": "dft", "energy_above_hull_meV_per_atom": 0, "magnetic_order": "antiferromagnetic"}, "notes_on_the_results": {"notes": ["The slab, or the cell that it's set against, may not have kept the crystal's state of spins and orbitals, since the slab has under a quarter of that cell's gap. So its figures are unreliable, and none is given as a value.", "The cut breaks 22.2 Ba–O (2.77 to 2.99 Å) and 4.4 La–O (2.34 Å) bonds per nm², besides 13.3 Ba–O (3.54 to 3.55 Å) contacts, for the two new faces together.", "The remaining notes are on the crystal's structure and ground state.", "Without a U, the gap in r²SCAN of a compound with moments on an open d shell can be several times too narrow.", "The ground state leaves out spin–orbit coupling, which is strong on Ru, and can change or remove the moments, and with them the order and any gap."], "on_the_method": {"known_error": "None applies, since it gives no value."}}, "run_times": {"this_property": ["The learned potential PET-OMat, first guess at the structure, which DFT may not use (60 atoms): 13 s on 4 vCPUs (AMD EPYC).", "The learned potential PET-OMat, screening and relaxations of candidate slabs, 4 runs: from 1.8 min (at most 96 atoms, 1 face) to 15 min (at most 200 atoms, 6 faces) on 16 vCPUs (AMD EPYC), summing to 21 min.", "r²SCAN single point, 4 runs (spin-polarised, cell with vacuum): from 7.9 min (120 atoms, 60 k-points) to 20 min (300 atoms, 6 k-points) on 32 vCPUs, summing to 53 min.", "r²SCAN single point, 15 runs (spin-polarised): from 28 s (60 atoms, 40 k-points) to 8.3 min (180 atoms, 6 k-points, cell with vacuum) on 16 vCPUs (AMD EPYC), summing to 37 min.", "r²SCAN single point, out of memory, 2 runs (300 atoms, 20 k-points, spin-polarised, cell with vacuum): 13 to 19 s each on 16 vCPUs (AMD EPYC).", "r²SCAN relaxation in a fixed cell, 7 runs (spin-polarised, cell with vacuum): from 1.9 min (60 atoms, 8 k-points, 7 steps) to 16 min (180 atoms, 4 k-points, 12 steps) on 16 vCPUs (AMD EPYC), summing to 42 min.", "r²SCAN relaxation in a fixed cell (300 atoms, 4 k-points, spin-polarised, cell with vacuum, 14 steps): 28 min on 32 vCPUs (Intel Xeon).", "r²SCAN single point with band energies (300 atoms, 6 k-points, bands at 14 k-points, spin-polarised, cell with vacuum): 23 min on 32 vCPUs (AMD EPYC).", "r²SCAN single point with band energies, 5 runs (spin-polarised): from 19 s (60 atoms, 8 k-points, bands at 1 k-point) to 9.3 min (120 atoms, 10 k-points, bands at 18 k-points, cell with vacuum) on 16 vCPUs (AMD EPYC), summing to 25 min.", "HSE06 single point with band energies (60 atoms, 6 k-points, bands at 3 k-points, spin-polarised): 3.9 min on 32 vCPUs (Intel Xeon).", "HSE06 single point, 3 runs (60 atoms, 6 k-points, spin-polarised, cell with vacuum): 5.8 to 8.7 min each on 16 vCPUs (AMD EPYC), summing to 22 min.", "Together these used 97 vCPU-hours.", "These runs were for 7 cuts of its faces together."]}}